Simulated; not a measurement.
{"formula": "CdZnTe2", "space_group": "R3m", "property": "vacancy", "of": {"defect": "Zn vacancy", "charge": 0}, "method": {"name": "r²SCAN+rVV10 supercell, relaxed in a fixed cell", "program": "dft", "known_error": "In 25 pure metals the vacancy's energy was 0.3 eV from the measured one on average and up to 1.1 eV off, and five vacancies other than O's in compounds with a gap were 0.2 to 1.1 eV too low; no alloy or metallic compound was checked, and of magnetic compounds only two oxides, whose O vacancies were 0.3 and 0.9 eV too high."}, "notes": ["It is in a supercell of 64 atoms that repeats every 12.6 Å.", "In the compound the chemical potential of Zn is at most its element's, and wherever it is lower, the vacancy costs less by as much.", "This functional tends to spread holes that may really be localised, with a distortion and a deep level, and no starting structure was made to localise a single one.", "Only the neutral defect was calculated, though in a crystal with a gap a charged one may cost less.", "The values leave out spin–orbit coupling.", "The remaining notes are on the crystal's structure and ground state.", "The gap in r²SCAN+rVV10 is typically 20 to 30% too narrow, by our tests.", "With spin–orbit coupling a gap in r²SCAN+rVV10 is usually too narrow, so it needn't be nearer the real one than the gap without."], "caution": "Some of these results are doubtful; see the notes after them.", "structure": {"cell": {"a": 4.446, "c": 21.933}, "sites": [["Cd", "3a", 0, 0, 0], ["Zn", "3a", 0, 0, 0.4977], ["Te", "3a", 0, 0, 0.128], ["Te", "3a", 0, 0, 0.6176]], "relaxed_in": "r²SCAN+rVV10", "starting_structure": "a calculated one from the Alexandria database"}, "values": {"formation_energy_with_its_atom_put_in_its_element_eV": 2.37, "the_same_with_no_atom_moved_eV": 2.69, "element_as": "hcp Zn (space group P6_3/mmc)", "change_of_net_moment_muB": 0.0}, "ground_state": {"method": "r²SCAN+rVV10", "program": "dft", "energy_above_hull_meV_per_atom": 21, "magnetic_order": "none"}, "notes_on_the_results": {"notes": ["Relaxing moves the nearest atoms: 4 Te by 0.05 to 0.35 Å inwards.", "The crystal's gap in r²SCAN+rVV10 is 1.24 eV, and the vacancy leaves 2.0 holes in the valence band or near it. Electrons or holes crowd the band of so small a cell, and an estimate of that, 0.18 eV, has been taken off the energy. Even so, the vacancy's energy can lie 0.5 eV from a lone one's.", "A learned potential (PET-OMat) gave DFT its first guess, and found no other low minimum by pushing the atoms around this vacancy. From the undistorted crystal, DFT reached the same energy. Two further starting structures for DFT had a new bond between two of the vacancy's anions. Those gave no clearly lower form. Also relaxed: the same site from a starting structure with bonded anions, 0.54 eV higher (its largest move is Te's 1.05 Å and its shortest new contact is Te–Te at 2.91 Å). A hybrid might put the form with bonded anions lowest, since a functional without exact exchange favours holes that are spread out. HSE with 34.5% exact exchange and spin–orbit coupling puts the Te–Te pair of CdTe's Cd vacancy 0.52 eV under the tetrahedral form (Kavanagh et al., arXiv:2103.00984).", "The remaining notes are on the crystal's structure and ground state.", "Another structure of this formula, one from the Materials Project in space group I-42d, lies 18 meV per atom below the crystal."]}, "run_times": {"this_property": ["The learned potential PET-OMat, relaxations of a supercell with a vacancy (63 atoms, 1 defect position): 29 s on 16 vCPUs (AMD EPYC).", "r²SCAN+rVV10 relaxation in a fixed cell, 5 runs (4 k-points): from 32 s (63 atoms, 5 steps) to 1.8 min (63 atoms, 9 steps) on 16 vCPUs (Intel Xeon), summing to 5.5 min.", "r²SCAN+rVV10 single point, 10 runs (63 atoms): from 19 s (4 k-points) to 3.2 min (4 k-points, spin-polarised) on 16 vCPUs (Intel Xeon), summing to 10 min.", "r²SCAN+rVV10 single point, 2 runs (4 atoms): 6 s (64 k-points) and 11 s (432 k-points) on 4 vCPUs (Intel Xeon).", "Together these used 4.3 vCPU-hours.", "Its runs, timed or not, include those on the perfect crystal, but not any shared ones behind its element's energy."]}}